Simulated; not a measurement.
{"formula": "AuPI3", "space_group": "P-1", "property": "orbital make-up of the electronic states", "method": {"name": "r²SCAN+rVV10, with Löwdin's projections of the states", "program": "our DFT code", "known_error": "In our tests on 61 crystals, our DFT code and VASP agreed within 0.05 eV on a centre and 1 point on a share nine times in ten, but another choice of orbitals often changes a share by 10 to 60% of itself, and typically moves a centre by 0.1 eV, or by 0.3 for an early metal's d and 0.7 for a metal's p."}, "notes": ["Our DFT code projects the states on free atoms' orbitals, made orthogonal by Löwdin's method, and our own script averages over energy, so counts and shares are approximate.", "A shell's centre is the mean energy of the middle 80% of its filled states, over all its element's atoms, and its marks are the means around their 10% and 90% points. Its count includes its share of the bonds, so a formally empty shell has one too.", "Energies are from the valence-band top, and states are counted down to −12 eV, or −17 for P 3p and I 5p. A shell may have gaps between its marks, so its centre is a mean and needn't be a level. Weight in a distant band can pull a mark far out, and the centre too.", "The shares of the highest filled and the lowest empty state are means over any states that are degenerate with them. Those within 0.3 eV can differ, since a flatter band nearby can outweigh that state.", "The rest of the states lies in shells that aren't named, such as most elements' outer s, or in no orbital, as between the atoms. Most metals' empty p shells aren't projected on, so their neighbours' counts and shares take in part of that weight.", "These states are calculated without spin–orbit coupling, which would split Au 5d and I 5p.", "The remaining notes are on the crystal's structure and ground state.", "With spin–orbit coupling a gap in r²SCAN+rVV10 is usually too narrow, so it needn't be nearer the real one than the gap without."], "caution": "The crystal's structure or ground state is in some doubt; see the notes after the results.", "structure": {"cell": {"a": 4.157, "b": 9.291, "c": 9.294, "alpha": 72.5, "beta": 79.69, "gamma": 80.3}, "sites": [["Au", "2i", 0.0371, 0.2893, 0.1038], ["P", "2i", 0.3281, 0.4831, 0.9326], ["I", "2i", -0.0004, 0.7797, 0.5107], ["I", "2i", 0.3715, 0.6328, 0.2946], ["I", "2i", 0.4179, 0.914, 0.8257]], "relaxed_in": "r²SCAN+rVV10", "starting_structure": "a calculated one from the Alexandria database"}, "values": {"filled_shells": {"Au 5d": {"electrons_per_atom": 9.4, "centre_eV": -4.88, "lower_mark_eV": -6.6, "upper_mark_eV": -3.0}, "P 3p": {"electrons_per_atom": 3.3, "centre_eV": null, "lower_mark_eV": null, "upper_mark_eV": -1.3}, "I 5p": {"electrons_per_atom": 5.1, "centre_eV": -2.12, "lower_mark_eV": -4.9, "upper_mark_eV": -0.5}}, "shares_within_0.3_eV_of_the_valence_band_top_percent": {"I 5p": 95, "P 3p": 2, "Au 5d": 1, "the rest": 2}, "shares_within_0.3_eV_of_the_conduction_band_bottom_percent": {"I 5p": 47, "P 3p": 26, "Au 5d": 16, "the rest": 12}, "shares_of_the_highest_filled_state_percent": {"I 5p": 98, "Au 5d": 1, "the rest": 1}, "shares_of_the_lowest_empty_state_percent": {"I 5p": 59, "P 3p": 17, "Au 5d": 6, "the rest": 18}}, "ground_state": {"method": "r²SCAN+rVV10", "program": "our DFT code", "energy_above_hull_meV_per_atom": 42, "magnetic_order": "none"}, "notes_on_the_results": {"notes": ["Part of P 3p lies far down, among the s bands, which pull its lower mark down to −9.5 eV, and can pull its centre too, which comes out at −4.70 eV, so neither is given as a value.", "The remaining notes are on the crystal's structure and ground state.", "The crystal's relaxation moved far from the starting structure.", "In our tests on compounds of Rh, Ir, Pd, Pt or Au with oxygen or a halogen, so narrow a gap in r²SCAN+rVV10 was typically 45 to 65% narrower than HSE06's, which may itself be too wide."]}, "run_times": {"this_property": ["Our DFT code, r²SCAN+rVV10 single point with density of states (10 atoms, 112 k-points, 686-point k-mesh for the density of states): 75 s on 16 vCPUs (Intel Xeon)."]}}